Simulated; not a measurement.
{"formula": "Ba5Ge2Br2", "space_group": "Cmce", "property": "spin–orbit splittings at the band edges", "method": {"name": "r²SCAN with spin–orbit coupling", "program": "dft", "known_error": "In our tests on 11 semiconductors with no atom heavier than tellurium, r²SCAN's split-off energies were typically 5% under the measured ones (in Carrier and Wei, arXiv:cond-mat/0403409), while its gaps are usually too narrow, and its spin splittings have had only one test against measurement (Sakano et al., arXiv:1205.3005)."}, "notes": ["The bands, and so the gap, were made self-consistent with spin–orbit coupling, with no atom moved.", "The crystal has an inversion, which with time reversal keeps every level twofold, so no band's spins are split."], "caution": "The crystal's structure or ground state is in some doubt; see the notes after the results.", "values": {"r²SCAN_gap_without_the_coupling_eV": 0.38, "r²SCAN_gap_with_the_coupling_eV": 0.33, "valence_top_at": "Γ", "conduction_bottom_at": "Γ", "valence_spin_splitting_meV": 0, "valence_spin_splitting_coefficient_α_eV_Å": 0, "conduction_spin_splitting_meV": 0, "conduction_spin_splitting_coefficient_α_eV_Å": 0}, "structure": {"cell": {"a": 16.388, "b": 9.255, "c": 9.272}, "sites": [["Ba", "4a", 0, 0, 0], ["Ba", "16g", 0.119, 0.1436, 0.3596], ["Ge", "8f", 0, 0.1599, 0.6598], ["Br", "8d", 0.2028, 0, 0]], "relaxed_in": "r²SCAN+rVV10", "starting_structure": "a calculated one from the Alexandria database"}, "ground_state": {"method": "r²SCAN+rVV10", "program": "dft", "energy_above_hull_meV_per_atom": 46, "magnetic_order": "none"}, "notes_on_the_results": {"notes": ["Without the coupling, neither edge is a threefold level that lies clear of the other bands, so no split-off energy is given.", "The remaining notes are on the crystal's structure and ground state.", "In r²SCAN+rVV10, a gap as narrow as this crystal's is often half the real one, or less."]}, "run_times": {"this_property": ["r²SCAN single point (18 atoms, 3×3×3 k-mesh): 27 s on 4 vCPUs (Intel Xeon).", "r²SCAN single point (18 atoms, 72 k-points): 10 s on 16 vCPUs (Intel Xeon).", "r²SCAN single point with band energies (18 atoms, 36 k-points, bands at 55 k-points): 27 s on 16 vCPUs (Intel Xeon).", "r²SCAN single point with band energies (18 atoms, 36 k-points, bands at 4 k-points): 31 s on 4 vCPUs (Intel Xeon).", "r²SCAN+SOC single point with band energies (18 atoms, 3×3×3 k-mesh, with a search for the band edges over many further k-points): 69 s on 16 vCPUs (Intel Xeon).", "Together these used 32 vCPU-minutes."]}}